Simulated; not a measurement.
{"formula": "Li(H2SeO3)(HSeO3)", "space_group": "Pc", "property": "relaxed structure and ground state", "method": {"name": "AM05", "program": "VASP 6.6.1", "in_general": "The crystal is relaxed with density functional theory in VASP, a plane-wave PAW code, using AM05, a GGA functional, with spin. DFT starts from a learned potential's guess (PET-MAD or PET-OMat) where that lies near the starting structure, and from the starting structure too where the guess goes far. A few collinear magnetic orders are tried wherever a moment survives, and the relaxation keeps the starting symmetry unless such an order lowers it. All this is at 0 K, for perfectly ordered crystals, without zero-point energy, spin–orbit coupling, a Hubbard U or long-range dispersion forces. VASP gives the energies, forces and stresses, and our own optimiser moves the atoms and the cell, with the stress corrected for the finite cutoff."}, "structure": {"cell": {"a": 5.522, "b": 8.18, "c": 7.059, "beta": 122.53}, "sites": [["Li", "2a", 0, 0.2312, 0], ["H", "2a", 0.0098, 0.3795, 0.6161], ["H", "2a", 0.5012, 0.2324, 0.548], ["H", "2a", 0.9168, 0.1438, 0.3395], ["Se", "2a", 0.3367, 0.1056, 0.7715], ["Se", "2a", 0.6161, 0.3828, 0.2322], ["O", "2a", 0.0826, 0.0299, 0.5153], ["O", "2a", 0.1723, 0.2702, 0.8032], ["O", "2a", 0.4151, 0.2795, 0.3041], ["O", "2a", 0.5784, 0.2079, 0.7143], ["O", "2a", 0.8076, 0.2242, 0.1972], ["O", "2a", 0.8927, 0.4678, 0.4868]], "relaxed_in": "AM05", "starting_structure": "a measured one, of the deuterated compound, from the Crystallography Open Database", "before_relaxation": {"space_group": "Pc", "cell": {"a": 5.447, "b": 7.903, "c": 7.148, "beta": 122.41}, "sites": [["Li", "2a", 0, 0.2433, 0], ["H", "2a", 0.0133, 0.3876, 0.6077], ["H", "2a", 0.4988, 0.2275, 0.5542], ["H", "2a", 0.9005, 0.1484, 0.3247], ["Se", "2a", 0.3295, 0.1008, 0.7674], ["Se", "2a", 0.6189, 0.3946, 0.2291], ["O", "2a", 0.0779, 0.0248, 0.519], ["O", "2a", 0.1717, 0.2737, 0.7975], ["O", "2a", 0.4168, 0.2912, 0.299], ["O", "2a", 0.5755, 0.2012, 0.7121], ["O", "2a", 0.8042, 0.2299, 0.1921], ["O", "2a", 0.9005, 0.4781, 0.4757]]}}, "values": {"volume_Å3_per_atom": 11.2, "density_g_per_cm3": 3.26, "band_gap_eV": 4.41, "least_direct_gap_eV": 4.48, "magnetic_order": "none"}, "measured": ["Measured at an unlisted temperature: a = 5.447 Å, b = 7.903 Å, c = 7.148 Å and β = 122.41° (Liminga and Tellgren, Acta Crystallographica B 38, 1551, 1982; COD 2107041). That crystal had deuterium in place of hydrogen. The relaxed volume is 3.5% larger. In the measured cell, the relaxed fractional coordinates put every atom within 0.13 Å of its measured place."], "notes_on_the_results": {"notes": ["Relaxed Li(H₂SeO₃)(HSeO₃): space group Pc, 24 atoms in the primitive cell, 11.20 Å³ per atom, 3.26 g/cm³", "Neighbours: Li has 6 O (5 at 2.09 to 2.18 and 1 at 2.52 Å) [LiO₆ octahedron, uneven bonds, angles 82 to 96°]. H1 and H3 have 1 O at 1.07 Å, and face 1 O at 1.42 to 1.44 Å (O–H···O 172 to 175°). H2 has 1 O at 1.03 Å, and faces 1 O at 1.57 Å (O–H···O 174°). Se1 and Se2 have 3 O at 1.68 to 1.80 Å [SeO₃ trigonal pyramid]. O1, O2 and O3 have 1 H at 1.42 to 1.57 Å on another atom, 1 Se at 1.68 to 1.70 Å and 1 Li at 2.09 to 2.18 Å. O4 and O5 have 1 H at 1.03 to 1.07 Å, 1 Se at 1.77 to 1.80 Å and 1 Li at 2.12 to 2.16 Å. O6 has 1 H at 1.07 Å, 1 Se at 1.76 Å and 1 Li at 2.52 Å.", "The strongest bonds, judged by their lengths, form layers, and the shortest contact between those is Li–O at 2.52 Å.", "Elemental O couldn't be calculated in AM05, so there is no formation energy.", "Magnetism: no moments survive from a start with parallel spins.", "Band gap (AM05): 4.41 eV, indirect, from the zone-boundary point k = (0.5, 0, 0) to the zone-boundary point k = (0.5, 0.5, 0). The least direct gap is 4.48 eV, at a point near k = (0.5, 0.31, 0). Here k is in the reciprocal axes of the conventional cell."]}, "run_times": {"this_calculation": ["The learned potential PET-MAD, first guess at the structure, which DFT may not use (24 atoms): 11 s on 4 vCPUs (Intel Xeon).", "VASP, AM05 single point (24 atoms, 20 k-points, spin-polarised, light settings): 44 s on 32 vCPUs (AMD EPYC).", "The learned potential PET-OMat, finite-difference Hessian to precondition DFT's relaxation, 3 runs (24 atoms): 11 to 12 s each on 4 vCPUs (Intel Xeon), summing to 35 s.", "VASP, AM05 relaxation, 3 runs (24 atoms): from 88 s (20 k-points, 3 steps) to 6.1 min (90 k-points, 3 steps) on 32 vCPUs (AMD EPYC), summing to 10 min.", "VASP, AM05 single point with band energies (24 atoms, 40 k-points, bands at 196 k-points): 3.7 min on 32 vCPUs (AMD EPYC).", "Together these used 7.8 vCPU-hours."]}}